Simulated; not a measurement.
{"property": "core-level binding energies and their shifts (XPS)", "surface": "bare bixbyite In₂O₃(111)", "species": "SiMe3Cl (chlorotrimethylsilane), after a reaction on the surface. It is split into C3H9Si (bonded to the surface's O) and Cl (bonded to the surface's In). Within the adsorbate 1 Si–Cl bond opened.", "structure_from": "r²SCAN+rVV10 in our DFT code relaxed it, after a search with a learned potential. That search was for the whole adsorbate and met this product on the way, so other products may lie lower, and the barrier to it wasn't calculated. In that functional it lies at -2.99 eV from the clean slab and the free adsorbate.", "series": ["Core levels of the products of the adsorption of trimethylsilyl compounds, Me3SiX, on bare bixbyite In₂O₃(111), changing the group X", "Core levels of the products of the adsorption of the methylchlorosilanes on bare bixbyite In₂O₃(111), changing the number of Cl", "Core levels of the products of the adsorption of SiMe3Cl on bare oxides, changing the oxide", "Core levels of the products of the adsorption of SiMe3Cl on bixbyite In₂O₃(111), changing how the surface is ended"], "slab": "The slab was cut from the bulk crystal, with 3 trilayers, of which the lowest is held. Its back is bare and relaxed. Here its cell has 72 O, 48 In, Si, 3 C, 9 H and Cl in all, on 1.78 nm², which makes 0.56 of the added species per nm².", "definition": "A binding energy is the energy that takes one electron out of that atom's core shell, with the other electrons relaxed and the nuclei held, as in the main line of an X-ray photoelectron spectrum (XPS). It counts from the clean face's vacuum level, with the substrate's own lines held where they are on the clean face, as spectra are aligned in practice. A measured spectrum counts from the sample's Fermi level, and so lies several eV lower, so it's the distances between the lines here, the substrate's included, that compare with one. A shift is this line less the other, so that a positive one is a higher binding energy. Its initial-state part is the change in the depth of the shell's Kohn–Sham level without a hole, and its final-state part is the rest, which is negative where the hole is better screened. Satellites, multiplets and vibrations are left out.", "method": "Plane-wave PAW DFT in VASP 6.6.1, in r²SCAN, HSE06 and PBEsol, all on that one structure, with a cutoff of 450 eV, real-space projectors, Gaussian smearing of 0.05 eV, the Γ point, and the Coulomb kernel cut off across the vacuum. The PAW files are O, In_d, Si_GW, C, H and Cl_GW. Each energy is the difference of two self-consistent total energies, with and without the hole (ΔSCF). The hole is spherical and has no spin, and the rest of the core is frozen. The runs have no spin. The electron leaves the slab. Our own classical correction turns the thin slab, with a hole in every cell, into a thick solid with one hole. It treats the hole as a charge in a layered dielectric (after Komsa and Pasquarello, Phys. Rev. Lett. 110, 095505, 2013), whose permittivity is the slab's own answer to a field in r²SCAN. With a hole the bands' fillings are held, with few or no empty bands, so VASP's warnings of too few bands and of their order are expected. The energy is minimised until a step gains under 3 meV, or for at most 16 steps (twice, if those still gain over 30), in PBEsol from the ground state's orbitals, and then in each other functional from the last one's. That aims at the state which grows out of the ground state, though where the hole pulls an empty level down, electrons can drift into it. Charges are Bader's, from critic2, and count the hole's own. They're only a rough guide to a shift, since a hole makes its atom's basin swell, and the border between two atoms of one element moves easily. So a species' gain of Bader electrons overstates what the hole draws from the slab, most of all where its atom is bonded to the surface. A bond here is a distance within about 0.4 Å of the sum of two covalent radii. For H that is 0.3 Å, so a line's fragment may be named without an H that bridges to the surface.", "scale": "The calculation gives only differences, so each functional is made to match one measured line of each element, which no shift depends on: Si 2p3/2 at 107.1 eV in SiH4 gas (our estimate from the 107.3 eV that Ozaki et al., 2016 give for Si 2p, which we take for the doublet's centre); Cl 2p3/2 at 207.39 eV in HCl gas (as given by Beach, 1985); C 1s at 290.84 eV in CH4 gas (as given by Wang and Chong, 2025); In 3d5/2 at 443.9 eV from the Fermi level in indium (as given by the X-Ray Data Booklet), with HSE06 made to match r²SCAN on InMe3 gas instead; O 1s at 539.9 eV in H2O gas (as given by Ozaki et al., 2016). ", "known_errors": "Our lab check was on OH, water and small molecules on oxides, half of them on TiO₂. r²SCAN missed 14 measured shifts between two lines of one element in one sample by 0.30 eV on average, or 11% of their mean size (HSE06 by 0.31 eV and PBEsol by 0.29 eV), and by 1.1 at most, and had the right sign in 14 of the 14 of 0.2 eV or more. It missed 4 distances between lines of unlike elements by 0.34 eV on average, or 0.16% (HSE06 by 0.26 eV and PBEsol by 0.53 eV), and by 0.5 at most. That met our own marks. It had no case like this one, with such a species on this sort of substrate, so these values' errors may be larger. The scale of In is set in a metallic crystal, and carries over to other materials less well. On such scales r²SCAN's binding energies of gases were off from measurements by -0.1 to +0.1 eV for Sn, -1.2 to -0.3 eV for Ti, -1.1 to -0.3 eV for Cr, +0.3 to +0.4 eV for Fe and +0.2 to +0.9 eV for Co (at most 0.3%), and no other element was tested. A distance between such a line and another element's has that error too, and shifts between like compounds should be surer. On the molecules by which we chose the PAW files, r²SCAN's shifts differed on average from those of all-electron PySCF, whose whole core relaxes, by 0.18 eV for Si (7%; 6 molecules; 0.11 eV in the final-state part alone), 0.09 eV for Cl (3%; 7 molecules; 0.03 eV in the final-state part alone), 0.05 eV for C (1%; 10 molecules; 0.03 eV in the final-state part alone), 0.04 eV for In (2%; 3 molecules; 0.08 eV in the final-state part alone) and 0.03 eV for O (2%; 8 molecules; 0.05 eV in the final-state part alone). In tests on a few insulators and semiconductors, a line moved by 0.03 eV on average and 0.16 at most with the holes twice as far apart, at the same coverage (21 holes, in PBEsol); by 0.03 eV on average and 0.10 at most with a thicker slab (9 holes, in PBEsol); by 0.01 eV on average and 0.08 at most with a finer k-mesh (15 holes, in PBEsol); by 0.03 eV on average and 0.13 at most with a cutoff of 600 eV and exact projectors (9 holes, in r²SCAN). Between our thin slabs of one compound, the distance of the substrate's own lines from each other varies by up to about 0.4 eV (0.7 in SrTiO₃). No shift of a surface species from a free molecule was checked against measurements, and such a one also has the error of the face's vacuum level. The lines are for this coverage, and include the field of the species in the other cells. In three PBEsol tests outside metals, a quarter of the coverage moved a line by 0.14 to 0.37 eV, or 14 to 27% of the species' change to the vacuum level. A line also depends on its structure: bonds 0.02 Å shorter moved one molecule's Hf 4f by 0.22 eV.", "substrate": {"about": "Its own lines are of a hole on one atom near the clean slab's middle, which is only 4 Å under its outermost atoms, moved by their initial-state shifts to the mean of that element's atoms there.", "binding_energy_eV": {"In 3d5/2": {"r²SCAN": 449.37, "HSE06": 449.38, "PBEsol": 449.3}, "O 1s": {"r²SCAN": 534.94, "HSE06": 534.9, "PBEsol": 535.11}}, "standard_deviation_of_those_atoms'_levels_in_r²SCAN_eV": {"In": 0.1, "O": 0.14}, "electronic_permittivity_in_the_slab's_middle_in_r²SCAN": 4.5, "change_of_the_vacuum_level_from_the_clean_face's_in_r²SCAN_eV": -0.09}, "lines": [{"line": "Si 2p3/2", "atom": "Si1", "which_is": "Si in C3H9Si, bonded to 3 C, and to O of the surface", "atoms_like_it_with_itself": 1, "bond_lengths_ang": {"C": [1.86, 1.86, 1.86], "surface O": [1.7]}, "height_over_the_clean_face's_outermost_heavy_atom_ang": 1.9, "binding_energy_eV": {"r²SCAN": 105.49, "HSE06": 105.5, "PBEsol": 105.47}, "shifts": [{"from": "free SiMe3Cl's Si bonded to 3 C and Cl", "eV": {"r²SCAN": -1.42, "HSE06": -1.45, "PBEsol": -1.42}, "initial-state_part_in_r²SCAN_eV": -0.39, "final-state_part_in_r²SCAN_eV": -1.03}], "in_r²SCAN": {"bader_charge_without_and_with_the_hole_e": [2.89, 2.18], "species'_gain_of_bader_electrons_with_the_hole": 0.27, "correction_for_the_hole's_images_already_included_eV": 2.04}}, {"line": "Cl 2p3/2", "atom": "Cl2", "which_is": "Cl, bonded to 2 In of the surface", "atoms_like_it_with_itself": 1, "bond_lengths_ang": {"surface In": [2.67, 2.7]}, "height_over_the_clean_face's_outermost_heavy_atom_ang": 0.9, "binding_energy_eV": {"r²SCAN": 203.52, "HSE06": 203.49, "PBEsol": 203.54}, "shifts": [{"from": "free SiMe3Cl's Cl bonded to Si", "eV": {"r²SCAN": -1.8, "HSE06": -1.81, "PBEsol": -1.78}, "initial-state_part_in_r²SCAN_eV": 0.1, "final-state_part_in_r²SCAN_eV": -1.9}], "in_r²SCAN": {"bader_charge_without_and_with_the_hole_e": [-0.67, 0.02], "species'_gain_of_bader_electrons_with_the_hole": 0.27, "correction_for_the_hole's_images_already_included_eV": 1.84}}, {"line": "C 1s", "atom": "C3", "which_is": "C in C3H9Si, bonded to 3 H and Si", "atoms_like_it_with_itself": 3, "bond_lengths_ang": {"H": [1.09, 1.09, 1.09], "Si": [1.86]}, "height_over_the_clean_face's_outermost_heavy_atom_ang": 2.6, "binding_energy_eV": {"r²SCAN": 288.74, "HSE06": 288.75, "PBEsol": 288.79}, "shifts": [{"from": "free SiMe3Cl's C bonded to 3 H and Si", "eV": {"r²SCAN": -1.4, "HSE06": -1.42, "PBEsol": -1.4}, "initial-state_part_in_r²SCAN_eV": -0.33, "final-state_part_in_r²SCAN_eV": -1.07}], "in_r²SCAN": {"bader_charge_without_and_with_the_hole_e": [-0.78, -1.43], "species'_gain_of_bader_electrons_with_the_hole": 0.12, "range_of_the_like_atoms'_initial-state_shifts_from_this_one_eV": [-0.04, 0.04], "correction_for_the_hole's_images_already_included_eV": 2.11}}, {"line": "In 3d5/2", "atom": "In4", "which_is": "surface In bonded to 5 O, and to Cl of the species", "atoms_like_it_with_itself": 2, "bond_lengths_ang": {"O": [2.11, 2.17, 2.19, 2.23, 2.3], "species Cl": [2.67]}, "height_over_the_clean_face's_outermost_heavy_atom_ang": -1.0, "binding_energy_eV": {"r²SCAN": 449.58, "HSE06": 449.58, "PBEsol": 449.49}, "shifts": [{"from": "the substrate's own line", "eV": {"r²SCAN": 0.21, "HSE06": 0.2, "PBEsol": 0.19}, "initial-state_part_in_r²SCAN_eV": 0.13, "final-state_part_in_r²SCAN_eV": 0.08}], "in_r²SCAN": {"bader_charge_without_and_with_the_hole_e": [1.91, 2.32], "correction_for_the_hole's_images_already_included_eV": 1.69}}, {"line": "O 1s", "atom": "O5", "which_is": "surface O bonded to 3 In, and to Si of the species", "atoms_like_it_with_itself": 1, "bond_lengths_ang": {"In": [2.32, 2.33, 2.33], "species Si": [1.7]}, "height_over_the_clean_face's_outermost_heavy_atom_ang": 0.2, "binding_energy_eV": {"r²SCAN": 535.9, "HSE06": 535.84, "PBEsol": 535.99}, "shifts": [{"from": "the substrate's own line", "eV": {"r²SCAN": 0.96, "HSE06": 0.94, "PBEsol": 0.89}, "initial-state_part_in_r²SCAN_eV": 0.43, "final-state_part_in_r²SCAN_eV": 0.53}], "in_r²SCAN": {"bader_charge_without_and_with_the_hole_e": [-1.47, -0.91], "correction_for_the_hole's_images_already_included_eV": 1.85}}], "agreement_of_the_functionals": {"shifts_whose_sign_they_agree_on": 5, "shifts_whose_sign_they_disagree_on": 0, "their_mean_span": "0.03 eV, or 3% of the shifts' mean size"}, "clean_face's_top_atoms'_binding_energies_in_r²SCAN_eV": ["O bonded to 3 In, 0.0 Å deep: 534.11", "In bonded to 6 O, 0.8 Å deep: 448.85", "In bonded to 6 O, 1.1 Å deep: 449.18", "In bonded to 5 O, 0.9 Å deep: 449.55", "O bonded to 4 In, 1.8 Å deep: 534.76", "O bonded to 3 In, 0.4 Å deep: 534.51", "O bonded to 3 In, 0.5 Å deep: 534.94"], "structure": {"about": "In Å, with z along the outward normal. The atoms with lines are numbered, and the rest of the species and the slab's nearest atoms follow.", "cell_ang": [[14.324, 0.0, 0.0], [-7.162, 12.405, 0.0], [0.0, 0.0, 22.0]], "atoms": ["Si1 0.00 0.00 0.00", "Cl2 2.28 2.92 -1.03", "C3 1.69 -0.37 0.68", "In4 3.75 4.14 -2.90", "O5 0.14 -0.03 -1.69", "H 2.44 0.37 0.39", "H 1.67 -0.41 1.77", "H 2.03 -1.35 0.32", "C -1.21 -1.29 0.59", "H -1.25 -1.24 1.68", "H -2.21 -1.08 0.21", "H -0.95 -2.30 0.29", "C -0.68 1.66 0.52", "H -0.03 2.49 0.25", "H -1.66 1.82 0.07", "H -0.81 1.66 1.60", "O 3.95 6.19 -2.43", "O 3.45 2.13 -3.67", "O 5.68 3.25 -2.39", "O 3.95 4.44 -5.11", "O 1.67 4.97 -3.40", "In 0.16 -2.08 -2.79", "In -1.44 0.98 -3.07", "In 2.03 0.85 -2.74", "O -1.59 -2.99 -1.96", "O -1.80 2.96 -2.41", "O 1.83 -3.07 -1.90", "O 0.45 1.93 -3.70", "O 1.74 -1.01 -3.87", "O -1.40 -1.02 -3.95", "O -3.26 0.22 -2.25", "O 3.83 -0.18 -2.21", "In -3.10 -1.84 -2.88", "In 2.25 7.07 -3.25", "In 5.34 1.19 -2.78", "In 3.97 2.27 -5.70", "In -0.15 4.00 -3.19", "In 1.90 4.89 -5.71"]}, "run_times": ["the ground state of a slab in VASP, in PBEsol and then r²SCAN and then HSE06, with its answer to a field (134 atoms): 5,347 s on 16 vCPUs (AMD EPYC).", "a core hole of a slab in VASP, in PBEsol and then r²SCAN and then HSE06, 5 runs (134 atoms): 1,998 to 3,144 s each on 16 vCPUs (AMD EPYC, Intel Xeon)."]}